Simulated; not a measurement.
{"formula": "Y2ScAl3", "space_group": "P4/mmm", "property": "optical response and colour of a metal", "method": {"name": "r²SCAN", "program": "dft", "known_error": "In our tests on 21 metals, its reflectance near 633 nm missed the measured one by 4 percentage points in the median, but by 19 to 28 in copper, TiN and AuAl₂, and in an earlier test by 38 in VN."}, "notes": ["The spectrum is that of independent particles, without local fields or spin–orbit coupling. The free electrons' damping isn't calculated, but taken as 0.1 eV. The transitions between bands are smeared by 0.1 eV, and their lifetimes, which would smooth peaks and dips, are left out.", "A reflectance is a flat surface's at normal incidence, and the colour is that of its mirror reflection in daylight. They and ε are means over polarisations. The film is free-standing and has that mean ε, and the sunlight is AM1.5G. The sphere is far smaller than the wavelength, and a value for a range is a mean over photon energy.", "The lowest plasmon is taken as the first energy at which ε₁ rises through zero with an ε₂ under 2, or under 5 if that zero is sharp. The strongest peak of energy loss can lie far higher. Over 8 eV ε₁ often grazes zero, so the plasmon can be many eV wide, and another zero could have counted. Its energy hasn't been tested against measurement."], "values": {"unscreened_plasma_energy_of_free_electrons_eV": 3.51, "least_unscreened_plasma_energy_over_polarisations_eV": 3.01, "polarisation_of_plasmon_and_onset": "across c", "lowest_plasmon_eV": 13.9, "interband_onset_eV": null, "reflectance_percent": {"450 nm": 57, "550 nm": 62, "633 nm": 60, "650 nm": 60}, "permittivity_at_633_nm": {"ε1": 0.1, "ε2": 30}, "interband_ε2": {"0.5 eV": 9.5, "0.75 eV": 17, "1 eV": 27, "1.25 eV": 29, "1.5 eV": 32, "2 eV": 30, "3 eV": 15, "5 eV": 5.0}, "colour_CIELAB": {"L*": 82, "a*": -2, "b*": 3, "C*": 4}, "sunlight_absorbed_by_an_opaque_piece_percent": 42, "daylight_through_a_10_nm_film_percent": 17, "width_of_hyperbolic_range_eV": 0.0, "absorption_of_a_small_sphere_in_water_um2_per_um3": {"400 to 700 nm": 13, "700 to 1350 nm": 3.3}, "mean_interband_ε2_from_800_to_2500_nm": 24}, "structure": {"cell": {"a": 3.529, "c": 10.588}, "sites": [["Y", "2g", 0, 0, 0.325], ["Sc", "1a", 0, 0, 0], ["Al", "1d", 0.5, 0.5, 0.5], ["Al", "2h", 0.5, 0.5, 0.1456]], "relaxed_in": "r²SCAN", "starting_structure": "a calculated one from the Alexandria database"}, "ground_state": {"method": "r²SCAN", "program": "dft", "energy_above_hull_meV_per_atom": 41, "magnetic_order": "none"}, "notes_on_the_results": {"notes": ["The free electrons' plasma energy is 3.51 eV (3.7 across c and 3.0 along c). The plasmon is given for light polarised across c, where the crystal conducts best. That polarisation's ε₁ first rises through zero at 0.63 eV, but with an ε₂ of 14 that is too damped to count as a plasmon. The lowest zero that is sharp, or has little loss, is the plasmon at 13.90 eV.", "Up to 8 eV, the mean ε₂ of the transitions between bands has local peaks of 36 at 1.6 eV and 7.1 at 6.2 eV. For light polarised across c, the ε₂ of the transitions between bands is already over 1 at 0.3 eV, the lowest energy that is looked at, so no onset is given. A clear window, in which it stays under 1 just above the plasmon, is looked for only where the plasmon lies under 5 eV.", "At 633 nm, by axis, ε is 0.28 + 30i across c and −0.25 + 31i along c.", "Between 0.5 and 5 eV, a small sphere of it in water absorbs with its most prominent peak at 4.84 eV, where its cross-section for each volume is 106 μm² per μm³ and ε is −2.6 + 4.4i for the polarisation that absorbs most. The sphere's plasmon needs ε₁ near −3.5 and a small ε₂.", "From 5.71 eV to 6.02 eV, ε₁ is negative for one polarisation and positive for another, and that is the widest of several such stretches. But to count as hyperbolic it has to be larger in size than ε₂ in both, and no such range is 0.05 eV wide. Within that stretch it comes nearest at 5.88 eV, where ε is −0.65 + 5.6i across c and 0.55 + 6.0i along c.", "The remaining notes are on the crystal's structure and ground state.", "The crystal lies 41 meV per atom above another structure of this formula, one from our own calculations in space group P6_3/mmc."]}, "run_times": {"this_property": ["r²SCAN single point with independent-particle optics (6 atoms, 432 k-points, 76 bands, k·p interpolation between the k-points): 45 s on 4 vCPUs (AMD EPYC)."]}}